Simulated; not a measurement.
{"formula": "FeGaGe", "space_group": "Fddd", "property": "orbital make-up of the electronic states", "method": {"name": "r²SCAN, with Löwdin's projections of the states", "program": "our DFT code", "known_error": "In our tests on 61 crystals, our DFT code and VASP agreed within 0.05 eV on a centre and 1 point on a share nine times in ten, but another choice of orbitals often changes a share by 10 to 60% of itself, and typically moves a centre by 0.1 eV, or by 0.3 for an early metal's d and 0.7 for a metal's p."}, "notes": ["Our DFT code projects the states on free atoms' orbitals, made orthogonal by Löwdin's method, and our own script averages over energy, so counts and shares are approximate.", "A shell's centre is the mean energy of the middle 80% of its filled states, over all its element's atoms, and its marks are the means around their 10% and 90% points. Its count includes its share of the bonds, so a formally empty shell has one too.", "Energies are from the Fermi level, and states are counted down to −12 eV, or −17 for Ga 4s, Ga 4p, Ge 4s and Ge 4p. A shell may have gaps between its marks, so its centre is a mean and needn't be a level. Weight in a distant band can pull a mark far out, and the centre too.", "Densities of states are of both spins, and are converged to about 5%, except beside narrow peaks and in dips. Those at the Fermi level are averaged over about 0.1 eV, so beside a steep edge they take in its tail.", "The rest of the states lies in shells that aren't named, such as most elements' outer s, or in no orbital, as between the atoms. Most metals' empty p shells aren't projected on, so their neighbours' counts and shares take in part of that weight.", "The remaining notes are on the crystal's structure and ground state.", "r²SCAN puts the magnetic metals Cr, Fe and Co too low in energy beside many of their compounds, so one that has been made can seem unstable, most of all where that element is among its competing phases.", "r²SCAN can give a metal moments that are too large, or that the real one lacks, and can choose the wrong order."], "values": {"filled_shells": {"Fe 3d": {"electrons_per_atom": 6.9, "centre_eV": -2.51, "lower_mark_eV": -4.6, "upper_mark_eV": -0.8}, "Ga 4s": {"electrons_per_atom": 1.2, "centre_eV": -6.34, "lower_mark_eV": -10.2, "upper_mark_eV": -2.4}, "Ga 4p": {"electrons_per_atom": 2.1, "centre_eV": -4.37, "lower_mark_eV": -10.5, "upper_mark_eV": -0.9}, "Ge 4s": {"electrons_per_atom": 1.5, "centre_eV": -8.5, "lower_mark_eV": -11.9, "upper_mark_eV": -3.1}, "Ge 4p": {"electrons_per_atom": 2.6, "centre_eV": -4.21, "lower_mark_eV": -9.2, "upper_mark_eV": -1.2}}, "states_at_the_fermi_level_per_eV_per_atom": 0.39, "mean_states_per_eV_per_atom_in_ranges_from_the_fermi_level": {"−1.5 to 0 eV": 0.53, "−0.3 to 0 eV": 0.39, "0 to 0.3 eV": 0.42, "0 to 1.5 eV": 0.57}, "shares_at_the_fermi_level_percent": {"Fe 3d": 55, "Ga 4p": 19, "Ge 4p": 16, "Ge 4s": 3, "Ga 4s": 3, "the rest": 4}, "states_at_the_fermi_level_per_eV_per_atom_of_its_element": {"Fe 3d": 0.64, "Ga 4s": 0.032, "Ga 4p": 0.22, "Ge 4s": 0.033, "Ge 4p": 0.19}}, "structure": {"origin_choice": 2, "cell": {"a": 4.835, "b": 8.602, "c": 16.556}, "sites": [["Fe", "16g", 0.125, 0.125, 0.2522], ["Ga", "16f", 0.125, 0.287, 0.125], ["Ge", "16g", 0.125, 0.125, 0.5443]], "relaxed_in": "r²SCAN", "starting_structure": "a calculated one from the Alexandria database"}, "ground_state": {"method": "r²SCAN", "program": "our DFT code", "energy_above_hull_meV_per_atom": 94, "magnetic_order": "antiferromagnetic"}, "notes_on_the_results": {"notes": ["Within 1.5 eV of the Fermi level the density of states, per eV and atom and averaged over about 0.1 eV, is highest (0.90) at +1.40 eV. Within 1.5 eV of the Fermi level it is lowest (0.37) at −0.10 eV."]}, "run_times": {"this_property": ["Our DFT code, r²SCAN single point with density of states (12 atoms, 9×9×9 k-mesh, 16×16×16 k-mesh for the density of states, spin-polarised): 5.2 min on 16 vCPUs (AMD EPYC)."]}}